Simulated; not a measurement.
{"formula": "ScCoPtAl", "space_group": "F-43m", "property": "Bader charges", "method": {"name": "r²SCAN, with Bader's analysis of the density", "program": "our DFT code", "known_error": "In our tests on over 100 crystals, our DFT code's and VASP's mean charges of an element differed by 0.01 e in the median, and by about 0.3 e at most, in perchlorates, where our DFT code's match a calculation with all the electrons."}, "notes": ["A Bader charge is not an oxidation state: in a salt it's usually smaller, and in an alloy it also counts how the atoms share the space.", "Our own script averages the atoms' charges, and gives any maximum of the density on a bond between two like atoms of a non-metal or metalloid to those atoms.", "Electrons between the atoms, as in an electride, count as an atom's unless the density has a maximum there.", "The values leave out spin–orbit coupling.", "The remaining notes are on the crystal's structure and ground state.", "r²SCAN puts the magnetic metals Cr, Fe and Co too low in energy beside many of their compounds, so one that has been made can seem unstable, most of all where that element is among its competing phases.", "r²SCAN can give a metal moments that are too large, or that the real one lacks, and can choose the wrong order."], "structure": {"cell": {"a": 6.199}, "sites": [["Sc", "4a", 0, 0, 0], ["Co", "4c", 0.25, 0.25, 0.25], ["Pt", "4d", 0.75, 0.75, 0.75], ["Al", "4b", 0.5, 0.5, 0.5]], "relaxed_in": "r²SCAN", "starting_structure": "a calculated one from the Open Quantum Materials Database"}, "values": {"mean_charges_e": {"Sc": 1.58, "Co": -0.61, "Pt": -2.61, "Al": 1.64}, "mean_basin_volumes_Å3": {"Sc": 9.4, "Co": 15.8, "Pt": 26.8, "Al": 7.6}}, "ground_state": {"method": "r²SCAN", "program": "our DFT code", "energy_above_hull_meV_per_atom": 27, "magnetic_order": "antiferromagnetic"}, "run_times": {"this_property": ["Our DFT code, r²SCAN single point with Bader charges (8 atoms, 2,048 k-points, spin-polarised): 19 s on 16 vCPUs (AMD EPYC)."]}}